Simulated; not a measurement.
{"formula": "Al2Se2S", "space_group": "C2/m", "property": "band gap", "method": {"name": "HSE06, without phonons or spin–orbit coupling, but for the values that name the coupling", "program": "dft", "known_error": "In our tests on 150 semiconductors to which it gave 1 to 4 eV, HSE06 missed the measured gap by 0.3 eV on average, and was up to about 1 eV too narrow in ionic ones."}, "notes": ["HSE06's band edges were sought on its k-mesh, at points where the ground state's bands lie at or near their edges, and where its own levels pointed to a narrower gap. So a place that symmetry doesn't fix is usually taken from those bands, and is only rough.", "Coordinates of k are in the reciprocal axes of the conventional cell."], "values": {"band_gap_eV": 2.83, "gap_type": "indirect", "valence_top_at": "near k = (0, 0.08, 0.5)", "conduction_bottom_at": "near k = (0.76, 0, −0.27)", "least_direct_gap_eV": 2.93, "least_direct_gap_at": "zone-boundary point k = (0, 0, 0.5)", "band_gap_with_spin_orbit_eV": 2.82}, "structure": {"cell": {"a": 19.675, "b": 3.666, "c": 6.293, "beta": 89.26}, "sites": [["Al", "4i", 0.1229, 0, 0.4085], ["Al", "4i", 0.333, 0, 0.0154], ["Se", "4i", 0.1133, 0, 0.7786], ["Se", "4i", 0.4343, 0, 0.7489], ["S", "4i", 0.2192, 0, 0.1977]], "relaxed_in": "r²SCAN+rVV10", "starting_structure": "a calculated one from the Alexandria database"}, "ground_state": {"method": "r²SCAN+rVV10", "program": "dft", "energy_above_hull_meV_per_atom": 58, "band_gap_eV": 2.36, "magnetic_order": "none"}, "notes_on_the_results": {"notes": ["The gap with spin–orbit coupling is HSE06's, less the 0.01 eV that the coupling takes from the gap in r²SCAN on this structure."]}, "run_times": {"this_property": ["HSE06 single point with band energies (10 atoms, 64 k-points, bands at 5 k-points): 21 s on 16 vCPUs (AMD EPYC).", "r²SCAN single point, 2 runs (10 atoms): 8 s (40 k-points) and 13 s (160 k-points) on 4 vCPUs.", "r²SCAN single point with band energies (10 atoms, 40 k-points, bands at 100 k-points): 6 s on 16 vCPUs (Intel Xeon).", "r²SCAN single point with band energies, 3 runs (10 atoms, 40 k-points): from 7 s (bands at 29 k-points) to 9 s (bands at 30 k-points) on 4 vCPUs (AMD EPYC), summing to 24 s.", "r²SCAN+SOC single point with band energies (10 atoms, 40 k-points, with a search for the band edges over many further k-points): 14 s on 16 vCPUs (AMD EPYC).", "Together these used 14 vCPU-minutes.", "Of these, the runs added for a study of the band edges with spin–orbit coupling (methods run: r²SCAN, r²SCAN+SOC) used 8.3 vCPU-minutes.", "A calculation may also rest on runs that weren't added for it."]}}